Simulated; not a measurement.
{"formula": "BeZnSn2As4", "space_group": "I-4", "property": "point defect", "of": {"defect": "Al on Zn's site"}, "method": {"name": "HSE06 supercell at one k-point, with the atoms held where r²SCAN left them after a search in PBEsol, and corrected for its size", "program": "VASP 6.6.1, with our DFT code for the band gap and the permittivities, and pydefect 0.10.1 for the correction", "known_error": "Twenty donors' levels were 0.13 eV from measured ones on average, but the eight deeper than 0.1 eV were 0.3 off and the worst 1.2."}, "notes": ["Charges from +1 to −1 were calculated, in a supercell of 48 atoms whose images lie 10.7 Å apart. There, at one mean-value k-point, away from Γ, VASP relaxed nine defect structures with PBEsol, and then, with r²SCAN, the best at each charge that the defect held. A relaxation stops, often at its first step in the second functional, once it is predicted to gain under 4 meV more in the first or 8 meV in the second, and that gain is counted. One that runs out of steps may have up to 50 meV left. The size correction (after Kumagai and Oba) uses a static permittivity of 14.3 to 14.4 by axis.", "Only the nearest neighbours are listed, so longer bonds may be left out.", "A shallow level's depth isn't the hybrid's own, since the model takes its mass and permittivity from the study in r²SCAN.", "The remaining notes are on the crystal's structure and ground state.", "With spin–orbit coupling a gap in r²SCAN is usually too narrow, so it needn't be nearer the real one than the gap without."], "caution": "Some of these results are doubtful; see the notes after them.", "values": {"host_band_gap_eV": 1.15, "stable_charges": [1, 0], "transition_levels": [{"charges": "+1/0", "above_valence_band_eV": 1.15, "below_conduction_band_eV": 0.0, "kind": "shallow donor"}]}, "structure": {"cell": {"a": 5.73, "c": 11.554}, "sites": [["Be", "2a", 0, 0, 0], ["Zn", "2c", 0, 0.5, 0.25], ["Sn", "2b", 0, 0, 0.5], ["Sn", "2d", 0, 0.5, 0.75], ["As", "8g", 0.2119, 0.2362, 0.1197]], "relaxed_in": "r²SCAN", "starting_structure": "a calculated one from the Open Quantum Materials Database"}, "ground_state": {"method": "r²SCAN", "program": "our DFT code", "energy_above_hull_meV_per_atom": 5, "magnetic_order": "none"}, "notes_on_the_results": {"notes": ["VASP then ran HSE06 on two of the defect's structures and on the perfect cell, with the atoms held. Those are the states that were stable in r²SCAN or might become so, and the hybrid hasn't tested any other charge. The valence-band top is the perfect cell's highest level, moved by r²SCAN's step from its k-point to the true top, and the gap of 1.2 eV is HSE06's by our DFT code. These values leave out spin–orbit coupling, which narrows the ground state's gap by 0.11 eV.", "As the Fermi level rises through the gap, the defect's charge goes from +1 to 0. (+1/0) is shallow: no deeper state of its electron was found, and a hydrogen-like model with a calculated band mass of 0.096 free-electron masses binds it by under 0.01 eV. No negative state was found to be stable in the gap.", "Counting from the valence-band top, the study from r²SCAN's energies, in the same gap, has (+1/0) shallow, under 0.01 eV from the conduction-band bottom by a hydrogen-like model.", "At a charge of +1, it has 4 As at 2.48 Å, where Zn had 4 As at 2.45 Å.", "In HSE06 some of the charge is in a band at a charge of 0, so that state is left out.", "At a charge of −1 the extra electrons spread widely from each of the search's usual starting structures that settled in PBEsol, whose conduction band lies too low. So three distorted starting structures were relaxed again at a k-point where that band lies 0.29 eV higher. None gave a settled structure with those electrons localised in the gap. A DX centre isn't ruled out.", "These further numbers aren't settled. A state at a charge of 0 isn't counted, since some of the charge is in a band. If it is counted, then by HSE06's own states, at +1 and 0, (+1/0) lies 0.15 eV inside the conduction band. The energy of so spread an electron depends on the cell. At its one k-point, the perfect crystal's lowest empty level lies 0.47 eV above the conduction-band bottom, and the electron gains up to 0.11 eV by exchange with itself.", "The remaining notes are on the crystal's structure and ground state.", "At its size, the gap in r²SCAN is typically 20 to 40% too narrow, by our tests, and can be under half the real one."]}, "run_times": {"this_property": ["Our DFT code, r²SCAN single point (8 atoms, 4×4×4 k-mesh): 10 s on 4 vCPUs (Intel Xeon Platinum 8488C).", "Our DFT code, HSE06 single point with band energies (8 atoms, 75 k-points, bands at 2 k-points): 56 s on 16 vCPUs (AMD EPYC).", "Our DFT code, r²SCAN single point with band energies (8 atoms, 5×5×5 k-mesh, bands at 4 k-points): 11 s on 4 vCPUs (Intel Xeon Platinum 8488C).", "Our DFT code, r²SCAN DFPT Γ-point phonons, permittivity and Born charges with their ground state (8 atoms, 200 k-points, further k-points of its own for the field's response): 5.3 min on 4 vCPUs (Intel Xeon 6975P-C).", "pydefect, finite-size charge corrections, 9 runs: 2 to 3 s each on 4 vCPUs, summing to 19 s.", "Its runs, timed or not, include those on the perfect crystal, and the semilocal search for the defect's structures."]}}